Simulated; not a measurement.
{"formula": "Li3Tl3MgBr8", "space_group": "R-3m", "property": "refractive index and optical absorption", "method": {"name": "r²SCAN+rVV10 by independent particles, moved to HSE06's gap, without excitons, local fields, phonons or spin–orbit coupling", "program": "dft", "known_error": "In our tests on 54 crystals with direct gaps over 1.2 eV, it missed the refractive index measured below the gap by 3% on average, while Abbe numbers were about a quarter too high, and absorption near the edge was often only half the measured."}, "notes": ["If p, d or f levels of Tl form a band edge, spin–orbit coupling mixes them, which can brighten a weak or forbidden transition, though not one that parity forbids.", "The onsets share the error of HSE06's gap. In our tests on ten halides of Tl or Pb, HSE06 without spin–orbit coupling missed the measured gap by 0.3 eV on average, either way.", "In our tests on five halides of Tl or Pb, HSE06's gap with the coupling was 0.4 to 1.0 eV narrower than the measured one.", "Coordinates of k are in the reciprocal axes of the conventional cell.", "The remaining notes are on the crystal's structure and ground state.", "Without spin–orbit coupling, the gap in r²SCAN+rVV10 of a halide of Tl or Pb is typically about 10% too narrow.", "With spin–orbit coupling a gap in r²SCAN+rVV10 is usually too narrow, so it needn't be nearer the real one than the gap without."], "caution": "Some of these results are doubtful; see the notes after them.", "values": {"refractive_index_at_long_wavelengths": 2.01, "electronic_permittivity": 4.03, "refractive_index_at_589_nm": 2.08, "refractive_index_at_589_nm_by_polarisation": {"across c": 2.03, "along c": 2.18}, "birefringence_at_long_wavelengths": 0.126, "birefringence_at_589_nm": 0.148, "abbe_number": 19, "onset_of_direct_absorption_at_1_per_μm_eV": 4.01, "onset_above_band_gap_eV": 1.35, "onset_of_direct_absorption_at_10_per_μm_eV": 4.24, "direct_absorption_at_589_nm_per_μm": 0, "efficiency_of_an_ideal_solar_cell_0.5_μm_thick_by_direct_absorption_percent": 0.1}, "structure": {"cell": {"a": 7.966, "c": 22.972}, "sites": [["Li", "9d", 0.5, 0, 0.5], ["Tl", "9e", 0.5, 0, 0], ["Mg", "3b", 0, 0, 0.5], ["Br", "6c", 0, 0, 0.2316], ["Br", "18h", 0.1636, 0.8364, 0.5646]], "relaxed_in": "r²SCAN+rVV10", "starting_structure": "a calculated one from the Alexandria database"}, "ground_state": {"method": "r²SCAN+rVV10", "program": "dft", "energy_above_hull_meV_per_atom": 43, "magnetic_order": "none"}, "notes_on_the_results": {"notes": ["Every transition is moved up by 0.47 eV, which makes the least direct gap 3.47 eV, as in HSE06. The band gap in HSE06 is 2.66 eV, and without phonons nothing is absorbed between the two.", "The transition across r²SCAN+rVV10's least direct gap, at the zone-boundary point k = (0, 0, 1.5), is forbidden or nearly so: its Kane energy 2|p|²/m is under 0.01 eV. The first transition at that point whose mean Kane energy is 1 eV or more lies 1.09 eV higher.", "Direct absorption that is under 1 per μm, but can still matter in a thick piece, begins at the least direct gap of 3.47 eV.", "The polarisations' onsets lie close together: their spread, from where one reaches 1 per μm to where all do, is 0.06 eV.", "Up to 10 eV, the mean ε₂, smoothed by 0.1 eV, has peaks of 4.3 at 5.5 eV, 6.0 at 6.3 eV, 5.0 at 7.2 eV and 4.8 at 9.2 eV.", "Sunlight (AM1.5G) offers 4.4 mA/cm² above the band gap of 2.66 eV, of which a film 500 nm thick on a mirror, with no reflection at its front, absorbs 0.0 by direct transitions. With only the radiative loss of a perfect absorber with that gap, a film's efficiency would be 0.1%. With so indirect a gap a real film also absorbs with a phonon's help, as silicon does, and could be far more efficient.", "Spin–orbit coupling, which is left out, narrows the least direct gap by 0.22 eV, and may move the onsets by as much."]}, "run_times": {"this_property": ["HSE06 single point with band energies (15 atoms, 25 k-points, bands at 2 k-points): 21 s on 16 vCPUs (Intel Xeon).", "r²SCAN+rVV10 single point with independent-particle optics (15 atoms, 50 k-points, 132 bands, k·p interpolation between the k-points): 77 s on 4 vCPUs (Intel Xeon).", "r²SCAN+rVV10 single point with independent-particle optics (15 atoms, 50 k-points, 1 k-point for the optics, 33 empty bands): 45 s on 4 vCPUs (Intel Xeon).", "Together these used 14 vCPU-minutes."]}}